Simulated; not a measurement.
{"step": "RhCl(PF3)2* + H* → Rh(PF3)2* + HCl*", "covered_by": "H*, 20 in the cell, or 11.2 a nm²", "face": "Rh(211)", "about": "Part of a network of reactions for the thermal atomic layer deposition of Rh on itself. The slab was cut from the crystal at rev-vdW-DF2's lattice (a = 3.811 Å), and is 8.4 Å thick, with its lowest 50% of atoms held. It has (111) terraces three atoms wide, between (100) steps. In rev-vdW-DF2's tests of this slab with Cl, CO and an adatom, a finer k-mesh than the energies' moved an energy of adsorption by up to 0.02 eV (1.3%), a wider cell (where the site was the same) by 0.006 eV (0.4%), and more held layers by 0.03 eV (1.7%), where the percentages are of those energies' mean size. The clean slab has no moment in rev-vdW-DF2, but r²SCAN+rVV10 has a magnetic state that is 2 meV an atom lower, which isn't used.", "method": "Plane-wave PAW DFT in our DFT code. rev-vdW-DF2 made the structures and vibrations, from starts that learned potentials proposed, and r²SCAN+rVV10, optB88-vdW and RPBE are single points on those structures. optB88-vdW is close kin to rev-vdW-DF2, so their agreement shows little. RPBE has no dispersion, so it binds large fragments too weakly, to the slab and to each other. A star marks what is adsorbed. Energies are electronic, with no zero-point energy unless they say so. PET-MAD ran with D3 dispersion. The slab is Rh120, with its lowest 60 atoms held, in a cell of 1.78 nm² by 25 Å, with a dipole correction. Its k-mesh is 2×2 shifted for structures and 2×2 shifted for energies, which are extrapolated from a Gaussian smearing of 0.2 eV. Each energy had a search for lower electronic states. rev-vdW-DF2's also tested for a magnet, and the other methods have spin only where it found one. In a bond or a structure the slab's atoms are marked (s) and the layer's (l), and z is from the slab's highest atom under the layer alone. Atoms count as bonded within 1.22 times the sum of their covalent radii plus 0.1 Å, and hollows of different stacking aren't told apart. Wavenumbers are with the slab held still, so by the reduced mass the stretch of a bond to one of its atoms is too low, by up to about half where that atom is much the lighter. The layer is held still too, so the stretch of a heavy atom's bond to one of its light atoms can be several times too low. The layer's copies are spectators, and whatever the equation names is added to them. Every structure has that same count, which stay whole on the slab but are arranged anew, and its energy is taken against the layer alone, as its own search arranged it, which needn't be the lowest way. What is added can squeeze the spectators into the rest of a small cell, which can cost more than on a wide face at this coverage. Only a metal atom that is added, bare or in a complex, may bond to spectators, and not if one of its ligands is their like. Any other bond to one counts as another species, and so as another step. Whether such a layer would form, or last at a process's temperature, isn't tested here. Each reactant and product is at its lowest found, in a cell of its own with the whole layer. But RhCl(PF3)2* was sought by landing the free molecule, so a lower form may lie behind a barrier. A path may pass through such a form, and the values still count from the given one.", "the_layer_alone_in_rev-vdW-DF2": {"copies_by_their_bonds": {"H to 2 Rh": 10, "H to 3 Rh": 10}}, "search": "The learned potential PET-MAD began 18 scans and 40 guesses with the bonds half made, tried tops in 32 further arrangements of the spectators, and refined the lowest. DFT tried 4 of its lowest paths, and a lower one may exist. Moves between sites, of the spectators too, are taken to be faster than the step.", "known_errors": ["Against 15 barriers of small molecules on Ru, Rh, Ir and NiAl, derived from measurements (three are those of functionals that match molecular beams, one of them RPBE), the mean absolute error was 0.41 eV (46% of the mean size) in rev-vdW-DF2, 0.50 (55%) in r²SCAN+rVV10, 0.35 (39%) in optB88-vdW and 0.16 (18%) in RPBE. On average rev-vdW-DF2 put the 7 from the gas 0.56 eV (77%) too low, the 5 splittings on the surface 0.29 eV (31%) too low and the 3 recombinations 0.28 eV (22%) too high. In rev-vdW-DF2, 29 differences between them of over 0.2 eV (0.87 on average) were 58% off, and 86% had the right sign. So rev-vdW-DF2 missed our pass mark (0.2 eV and 25%, with differences under 50% off and 85% right in sign). RPBE met it. Trends between faces are barely tested. No measured case had a halogen, a precursor or a large ligand, or was on Mo or a silicide.", "In all 26 whole reactions that were checked against tabulated enthalpies (of metal halides, carbonyls and RuO₄), all four methods put the way from the gaseous precursor to the film too far uphill, by a mean 1.6 to 1.9 eV a molecule (47% to 57% of the mean size). Their spread doesn't show this error, and how it's shared among the steps is unknown.", "That check is of clean faces. Among spectators only two values were checked, water's binding among O on Ru and CO's barrier to burning among O on Rh (with 0.44 of a layer, against the measured 0.5), and the mean absolute error was 0.18 eV (20% of the mean size) in rev-vdW-DF2, 0.33 (37%) in r²SCAN+rVV10, 0.18 (21%) in optB88-vdW and 0.27 (30%) in RPBE. These are too few for a pass.", "A lower arrangement may exist. A fragment that is no step's reactant has seldom had such a start.", "Of 161 random states and tops on covered faces, a search twice as long from another seed found one lower by over 0.1 eV for 29 (18%), by 1.12 eV at most, and only a higher one for 25. It found one for 1 of the 2 that had none.", "In 14 random cases with no spin in the narrower cells, VASP's r²SCAN+rVV10 gave the saddles' heights over their two ends within 0.008 eV of this program's on average (1.0% of their mean size), and 0.04 eV at worst."], "outcome": "On the lowest proposed path DFT couldn't converge this step's saddle, so the barrier is only an estimate, which may be too high or too low. The top is no stationary point: DFT relaxed it with its reacting coordinates held where PET-MAD's path was highest, and with springs on any other bond within the adsorbate that was about to part. ", "in_rev-vdW-DF2": {"apart": {"H*": "H to 2 Rh"}, "at_the_top": {"bonds_to_the_slab_Å": {"Rh1–Rh(s)": [2.65, 2.69, 2.69, 2.74, 2.76], "P4–Rh(s)": [2.4]}, "own_bonds_Å": {"Rh1–P4": 2.3, "F3–P4": 1.6, "P4–F5": 1.61, "P4–F6": 1.59, "Rh1–P8": 2.18, "F7–P8": 1.58, "P8–F9": 1.57, "P8–F10": 1.58, "Cl2–H11": 1.31}, "bader_charge_e": -0.02, "bader_charges_e": {"Rh1": -0.05, "Cl2": -0.29, "F3": -0.79, "P4": 2.33, "F5": -0.78, "F6": -0.79, "F7": -0.81, "P8": 2.47, "F9": -0.78, "F10": -0.79}, "work_function_eV": {"the_layer_alone": 5.7, "with_it": 5.85}, "wavenumbers_cm-1": "89i 3 25 35 41 44 53 63 82 95 106 111 129 132 159 183 185 196 234 262 295 349 353 391 480 491 716 744 800 809 836 844 2551", "to_the_nearest_spectators_Å": ["H11–H(l) 2.16", "F7–H(l) 2.74", "H11–H(l) 2.84"]}}, "notes": ["RhCl(PF3)2* has no energy on this layer, as no state was found in which both stay whole, with no bond between them that would count as another species.", "The clean face's top is no saddle."], "run_times": ["a search for a fragment's layers with the learned potential PET-MAD (162 atoms): 3,652 s on 16 vCPUs (AMD EPYC).", "anneals by molecular dynamics, and relaxations with a learned potential, and not DFT (140 atoms): 106 s on one shared H100.", "relaxations with a learned potential, and not DFT (140 atoms): 1 s on one shared H100.", "rev-vdW-DF2 relaxation of a slab in our DFT code, 4 runs (140 atoms): 114 to 231 s each on 16 vCPUs (AMD EPYC).", "rev-vdW-DF2 single point on a slab in our DFT code, with a search for lower electronic states, 4 runs (140 to 151 atoms): 67 to 1,032 s each on 16 vCPUs (AMD EPYC, Intel Xeon).", "a search for a fragment's poses with the learned potential PET-MAD (130 atoms): 2,266 s on 16 vCPUs (AMD EPYC).", "a search for a step's saddles with the learned potential PET-MAD, 2 runs (131 to 151 atoms): 5,600 to 6,772 s each on 16 vCPUs (Intel Xeon).", "a search for a fragment's poses among spectators with the learned potential PET-MAD (150 atoms): 1,248 s on 16 vCPUs (AMD EPYC).", "rev-vdW-DF2 search for a saddle and its ends in our DFT code, with the learned potential PET-MAD choosing the steps (151 atoms): 16,361 s on 16 vCPUs (Intel Xeon).", "r²SCAN+rVV10 single point on a slab in our DFT code, with a search for lower electronic states, 2 runs (140 to 151 atoms): 243 to 251 s each on 16 vCPUs (AMD EPYC).", "optB88-vdW single point on a slab in our DFT code, with a search for lower electronic states, 2 runs (140 to 151 atoms): 90 to 122 s each on 16 vCPUs (AMD EPYC, Intel Xeon).", "RPBE single point on a slab in our DFT code, with a search for lower electronic states, 2 runs (140 to 151 atoms): 74 to 112 s each on 16 vCPUs (AMD EPYC).", "rev-vdW-DF2 force constants of an adsorbate by finite differences in our DFT code, 2 runs (151 atoms): 1,505 to 2,908 s each on 16 vCPUs (AMD EPYC, Intel Xeon)."]}